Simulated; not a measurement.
{"material": "amorphous Al₆₇Si₂₅Sr₈ oxide", "family": "silicate glasses and oxynitrides", "design": {"base": "Al", "second": "Si", "second_percent": 25, "third": "Sr", "third_percent": 8, "fourth": null, "fourth_percent": 0, "nitrogen": 0}, "nominal_atomic_percent": {"Al": 25.92, "O": 61.32, "Si": 9.67, "Sr": 3.09}, "method": "One cell of this glass, which learned potentials quenched from the melt and DFT then relaxed. One cell's values scatter about the glass's. Springs kept the hot anions from pairing. So fast a quench leaves more disorder than a real glass has, and the composition may really crystallise or unmix. VASP then calculated the cells in r²SCAN+rVV10 at one k-point, without spin. A cell counts as relaxed if no force is over 0.15 eV/Å. A learned potential proposes how the ions follow a strain or a field, and directions in which it slides are pinned. That can leave one cell's modulus a fifth too high. The moduli are Voigt's averages, an upper bound. Neighbours are counted within 1.32 times the cation's usual distance to its three nearest anions, and their means are over the cations. The mean bond length averages each kind of bond's median. The formation energy is from the elements' crystals and molecules, whose runs had their own cutoff and k-meshes, with no correction. The electrons' responses are plain r²SCAN's. The spectrum is of independent electrons on a finer mesh, with the empty bands raised by HSE06's shift. Tauc's line is fitted where α is 30,000 to 200,000 per cm, and no gap is given where it ends well below the cells' lowest transitions. The index is at 633 nm, from ε∞ in a finite field, with that spectrum's dispersion.", "check_against_measurements": {"summary": "Against measurements on dense films and bulk glasses of oxides and oxynitrides, this method's mean error, and its root-mean-square error in a change, were: density 1% low and 5% (45 cases); Young's modulus 18% low and 21% (29 cases); index 1% high and 3% (34 cases); dielectric constant κ 3% low and 37% (76 cases); Tauc gap 13% low and 23% (31 cases, and 1 with no value). Over amorphous materials of all sorts, they were 1% high and 2% for 50 bond lengths, and 1% high and 13% for 53 coordination numbers. No formation energy or thermal conductivity was compared.", "properties": {"density": {"bar": "met", "least_change_taken_as_resolved": "12%"}, "Young's modulus": {"bar": "missed, with an error in a change of 21% (23% among films), against a bar of 11% and 64% for predicting no change", "least_change_taken_as_resolved": "26%"}, "refractive index": {"bar": "missed, with an error in a change of 4.1% among films, against a bar of 3.5% and 19% for predicting no change", "least_change_taken_as_resolved": "7%"}, "dielectric constant κ": {"bar": "missed, with an error in a change of 37% (45% among films), against a bar of 15% and 90% for predicting no change", "least_change_taken_as_resolved": "57%"}, "Tauc gap": {"bar": "missed, with an error in a change of 23%, against a bar of 9% and 39% for predicting no change", "least_change_taken_as_resolved": "26%"}, "mean bond length": {"bar": "missed, with an error in a change of 2.7% among films, against a bar of 2% and 22% for predicting no change", "least_change_taken_as_resolved": "4%"}, "mean coordination number": {"bar": "missed, with an error in a change of 13% (15% among films), against a bar of 10% and 69% for predicting no change", "least_change_taken_as_resolved": "17%"}}}, "atoms_in_the_cell": {"Al": 26, "O": 62, "Si": 10, "Sr": 3}, "density_g_per_cm3": 2.992, "youngs_modulus_gpa": 102.963, "mean_coordination": 4.59, "mean_bond_length_angstrom": 1.862, "formation_energy_ev_per_atom": -3.142, "static_dielectric_constant": 8.183, "refractive_index": 1.613, "tauc_gap_ev": 5.816, "bulk_modulus_gpa": 87.258, "shear_modulus_gpa": 39.5, "electronic_dielectric_constant": 2.567, "hse06_gap_between_levels_at_gamma_ev": 5.659, "failures": [], "structure_from_the_learned_potential": {"cubic_cell_side_angstrom": 10.779, "positions_angstrom": {"Al": [[1.518, 4.273, 9.043], [10.66, 2.709, 2.412], [2.73, 7.175, 9.072], [2.453, 4.643, 3.844], [4.688, 4.112, 5.835], [5.374, 6.449, 9.844], [4.569, 7.227, 6.848], [3.253, 1.827, 10.162], [3.831, 7.568, 3.815], [3.437, 1.413, 5.432], [1.722, 6.327, 6.609], [7.512, 5.224, 4.015], [5.126, 4.099, 3.276], [8.176, 7.434, 10.545], [7.532, 6.549, 7.713], [7.639, 10.077, 1.275], [6.189, 4.566, 0.824], [8.527, 1.787, 0.211], [4.986, 10.028, 5.684], [1.213, 3.407, 6.268], [6.156, 0.797, 3.726], [6.206, 7.432, 2.095], [7.099, 3.767, 8.958], [8.882, 0.898, 3.283], [0.436, 5.71, 1.901], [2.26, 9.113, 5.716]], "O": [[6.98, 7.192, 9.253], [6.292, 0.283, 1.979], [5.866, 4.666, 9.81], [0.736, 10.034, 5.417], [0.967, 1.655, 1.565], [10.039, 1.106, 6.655], [4.47, 4.237, 1.459], [0.521, 9.878, 0.77], [5.794, 0.079, 7.057], [9.599, 8.435, 10.141], [2.125, 5.127, 1.888], [7.403, 8.352, 1.098], [0.346, 7.289, 1.176], [0.73, 3.811, 3.604], [2.65, 7.797, 6.958], [2.627, 3.668, 10.382], [7.033, 7.075, 3.752], [8.617, 5.8, 0.181], [1.654, 3.088, 7.86], [8.883, 4.04, 3.762], [4.383, 1.564, 8.916], [4.631, 0.54, 4.458], [6.174, 4.317, 4.876], [10.422, 4.049, 5.892], [9.083, 7.316, 7.564], [6.66, 2.674, 0.577], [4.182, 1.511, 0.804], [0.334, 7.152, 5.944], [7.782, 0.225, 10.59], [6.792, 2.267, 8.092], [1.897, 0.798, 10.034], [1.665, 1.819, 5.498], [8.812, 10.111, 2.566], [4.446, 5.513, 6.758], [10.348, 4.249, 1.279], [2.006, 4.914, 5.589], [10.436, 1.266, 4.007], [8.81, 8.403, 5.201], [3.256, 10.503, 6.193], [3.477, 6.118, 10.489], [4.504, 8.278, 5.406], [3.899, 5.759, 3.753], [6.637, 4.847, 2.515], [1.95, 5.796, 8.27], [1.513, 8.209, 9.722], [7.645, 1.289, 4.407], [6.603, 7.41, 6.406], [4.778, 8.206, 2.555], [8.588, 3.383, 10.03], [10.773, 4.827, 9.619], [6.519, 9.615, 4.714], [9.057, 2.002, 1.905], [7.594, 4.826, 7.69], [5.915, 6.382, 0.736], [3.692, 3.384, 4.373], [10.11, 1.173, 10.289], [4.47, 7.44, 8.649], [4.6, 2.41, 6.505], [8.865, 5.864, 5.279], [2.255, 8.233, 4.161], [10.673, 6.092, 3.522], [5.6, 2.377, 2.904]], "Si": [[5.391, 1.491, 7.72], [9.539, 7.177, 6.045], [0.284, 0.805, 5.47], [9.587, 4.573, 10.615], [7.168, 8.182, 5.005], [3.188, 4.826, 0.664], [0.339, 8.427, 0.002], [0.689, 0.709, 0.288], [10.178, 4.77, 4.424], [5.61, 1.721, 1.405]], "Sr": [[8.277, 2.862, 6.105], [9.152, 10.444, 8.546], [0.001, 8.751, 3.314]]}}, "structure_relaxed_by_dft": {"cubic_cell_side_angstrom": 10.748, "positions_angstrom": {"Al": [[1.54, 4.237, 9.006], [10.619, 2.714, 2.421], [2.725, 7.16, 9.048], [2.455, 4.636, 3.829], [4.69, 4.089, 5.841], [5.358, 6.419, 9.819], [4.569, 7.206, 6.838], [3.235, 1.806, 10.156], [3.824, 7.556, 3.798], [3.423, 1.424, 5.399], [1.711, 6.32, 6.597], [7.497, 5.203, 3.993], [5.131, 4.046, 3.277], [8.166, 7.427, 10.5], [7.519, 6.543, 7.686], [7.62, 10.031, 1.26], [6.16, 4.518, 0.824], [8.464, 1.787, 0.216], [4.936, 9.992, 5.686], [1.231, 3.41, 6.237], [6.151, 0.7, 3.743], [6.172, 7.416, 2.076], [7.084, 3.758, 8.917], [8.851, 0.902, 3.27], [0.43, 5.707, 1.886], [2.218, 9.09, 5.714]], "O": [[6.959, 7.167, 9.229], [6.272, 0.24, 1.982], [5.843, 4.635, 9.776], [0.706, 10.012, 5.4], [0.963, 1.676, 1.553], [10.006, 1.138, 6.637], [4.452, 4.186, 1.465], [0.51, 9.868, 0.773], [5.756, 0.044, 7.067], [9.567, 8.444, 10.093], [2.113, 5.107, 1.886], [7.386, 8.311, 1.091], [0.348, 7.278, 1.154], [0.74, 3.814, 3.605], [2.649, 7.78, 6.943], [2.627, 3.633, 10.357], [6.994, 7.052, 3.728], [8.633, 5.81, 0.172], [1.7, 3.064, 7.815], [8.877, 4.023, 3.753], [4.4, 1.576, 8.934], [4.6, 0.525, 4.449], [6.166, 4.296, 4.872], [10.409, 4.073, 5.897], [9.055, 7.337, 7.532], [6.617, 2.629, 0.581], [4.134, 1.452, 0.84], [0.338, 7.155, 5.924], [7.743, 0.215, 10.548], [6.794, 2.248, 8.062], [1.871, 0.797, 9.977], [1.657, 1.824, 5.462], [8.791, 10.083, 2.552], [4.472, 5.489, 6.77], [10.318, 4.238, 1.282], [2.018, 4.924, 5.57], [10.403, 1.293, 3.985], [8.776, 8.4, 5.157], [3.218, 10.477, 6.181], [3.457, 6.09, 10.467], [4.508, 8.244, 5.388], [3.902, 5.745, 3.725], [6.637, 4.787, 2.503], [1.943, 5.778, 8.252], [1.512, 8.209, 9.676], [7.626, 1.269, 4.409], [6.592, 7.419, 6.392], [4.765, 8.224, 2.547], [8.531, 3.385, 10.017], [0.005, 4.754, 9.574], [6.485, 9.617, 4.681], [9.017, 2.006, 1.899], [7.602, 4.822, 7.667], [5.878, 6.339, 0.746], [3.684, 3.362, 4.38], [10.054, 1.191, 10.253], [4.462, 7.421, 8.635], [4.594, 2.389, 6.501], [8.837, 5.862, 5.247], [2.252, 8.221, 4.157], [10.652, 6.097, 3.508], [5.589, 2.326, 2.926]], "Si": [[5.38, 1.475, 7.717], [9.508, 7.182, 6.01], [0.278, 0.822, 5.449], [9.565, 4.552, 10.582], [7.133, 8.173, 4.972], [3.177, 4.793, 0.671], [0.338, 8.426, 10.734], [0.67, 0.727, 0.278], [10.166, 4.775, 4.416], [5.571, 1.676, 1.426]], "Sr": [[8.27, 2.866, 6.073], [9.08, 10.442, 8.481], [0.024, 8.745, 3.273]]}}, "run_times": ["melt and quench on the learned potential PET-MAD-S 1.6 (with VASP's single points, to correct its pressure), 6 runs (98 to 101 atoms): 5,536 to 7,536 s each on 4 vCPUs (AMD EPYC).", "r²SCAN+rVV10 relaxation in VASP, 6 runs (98 to 101 atoms): 300 to 922 s each on 16 vCPUs (AMD EPYC).", "r²SCAN response to a field in VASP, 4 runs (98 to 101 atoms): 834 to 2,127 s each on 16 vCPUs (AMD EPYC).", "r²SCAN+rVV10 force constants in VASP, 4 runs (98 to 101 atoms): 456 to 919 s each on 16 vCPUs (AMD EPYC, Intel Xeon).", "r²SCAN+rVV10 elastic constants in VASP, 6 runs (98 to 101 atoms): 805 to 1,808 s each on 16 vCPUs (AMD EPYC).", "HSE06 levels in VASP, 4 runs (98 to 101 atoms): 136 to 271 s each on 16 vCPUs (AMD EPYC).", "r²SCAN optical spectrum in VASP, 4 runs (98 to 101 atoms): 567 to 801 s each on 16 vCPUs (AMD EPYC)."]}